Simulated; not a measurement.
{"formula": "C17H9Cl2NO3Pb", "space_group": "P-1", "property": "electric field gradients and quadrupole couplings", "method": {"name": "r²SCAN+rVV10", "program": "dft", "known_error": "In our tests on 74 crystals, 83 quadrupole couplings of various elements lay typically 10% from the measured ones, and within 25% four times in five, though small ones can be far off."}, "notes": ["The gradients are for atoms at rest. Vzz is the tensor's principal value of largest size. A coupling is the size of eQVzz/h, for the isotope's tabulated quadrupole moment Q (Stone, IAEA, INDC(NDS)-0833, 2021). A site's number counts its element's sites in the structure's order.", "Spin–orbit coupling is left out, which can move the gradients at and beside Pb. In our tests it moved some heavy elements' by next to nothing, and Bi's in Bi₂Se₃ by over half.", "We haven't compared a gradient at Pb with measurement, so the known error doesn't cover it.", "Our tests had no ²H, and no ¹⁴N in a molecule. Where water or a CH₃, NH₃ or NH₄ group turns, a measured coupling is an average, and can be far smaller."], "caution": "Some of these results are doubtful; see the notes after them.", "values": {"sites": {"N": {"Vzz_1e21_V_per_m2": -7.19, "asymmetry": 0.15, "isotope": "14N", "quadrupole_coupling_size_MHz": 3.55, "highest_NQR_line_MHz": 2.8}, "H1": {"Vzz_1e21_V_per_m2": 2.59, "asymmetry": 0.06, "isotope": "2H", "quadrupole_coupling_size_MHz": 0.179, "highest_NQR_line_MHz": 0.137}, "H2": {"Vzz_1e21_V_per_m2": 2.82, "asymmetry": 0.08, "isotope": "2H", "quadrupole_coupling_size_MHz": 0.195, "highest_NQR_line_MHz": 0.15}, "H3": {"Vzz_1e21_V_per_m2": 2.76, "asymmetry": 0.07, "isotope": "2H", "quadrupole_coupling_size_MHz": 0.191, "highest_NQR_line_MHz": 0.147}, "H4": {"Vzz_1e21_V_per_m2": 2.76, "asymmetry": 0.09, "isotope": "2H", "quadrupole_coupling_size_MHz": 0.191, "highest_NQR_line_MHz": 0.147}, "H5": {"Vzz_1e21_V_per_m2": 2.81, "asymmetry": 0.06, "isotope": "2H", "quadrupole_coupling_size_MHz": 0.194, "highest_NQR_line_MHz": 0.149}, "H6": {"Vzz_1e21_V_per_m2": 2.86, "asymmetry": 0.04, "isotope": "2H", "quadrupole_coupling_size_MHz": 0.197, "highest_NQR_line_MHz": 0.15}, "H7": {"Vzz_1e21_V_per_m2": 2.62, "asymmetry": 0.07, "isotope": "2H", "quadrupole_coupling_size_MHz": 0.181, "highest_NQR_line_MHz": 0.139}, "H8": {"Vzz_1e21_V_per_m2": 2.86, "asymmetry": 0.05, "isotope": "2H", "quadrupole_coupling_size_MHz": 0.198, "highest_NQR_line_MHz": 0.151}, "H9": {"Vzz_1e21_V_per_m2": 2.78, "asymmetry": 0.07, "isotope": "2H", "quadrupole_coupling_size_MHz": 0.192, "highest_NQR_line_MHz": 0.147}, "Pb": {"Vzz_1e21_V_per_m2": -7.67, "asymmetry": 0.61}, "C1": {"Vzz_1e21_V_per_m2": 1.82, "asymmetry": 0.3}, "C2": {"Vzz_1e21_V_per_m2": -3.58, "asymmetry": 0.31}, "C3": {"Vzz_1e21_V_per_m2": 5.0, "asymmetry": 0.99}, "C4": {"Vzz_1e21_V_per_m2": 3.27, "asymmetry": 0.12}, "C5": {"Vzz_1e21_V_per_m2": 3.12, "asymmetry": 0.22}, "C6": {"Vzz_1e21_V_per_m2": 2.93, "asymmetry": 0.86}, "C7": {"Vzz_1e21_V_per_m2": -3.51, "asymmetry": 0.21}, "C8": {"Vzz_1e21_V_per_m2": 2.23, "asymmetry": 0.16}, "C9": {"Vzz_1e21_V_per_m2": 1.21, "asymmetry": 0.3}, "C10": {"Vzz_1e21_V_per_m2": 1.98, "asymmetry": 0.85}, "C11": {"Vzz_1e21_V_per_m2": 2.69, "asymmetry": 0.45}, "C12": {"Vzz_1e21_V_per_m2": 3.16, "asymmetry": 0.3}, "C13": {"Vzz_1e21_V_per_m2": 2.04, "asymmetry": 0.39}, "C14": {"Vzz_1e21_V_per_m2": 4.35, "asymmetry": 0.37}, "C15": {"Vzz_1e21_V_per_m2": 3.63, "asymmetry": 0.06}, "C16": {"Vzz_1e21_V_per_m2": 3.31, "asymmetry": 0.18}, "C17": {"Vzz_1e21_V_per_m2": 3.29, "asymmetry": 0.04}, "O1": {"Vzz_1e21_V_per_m2": 16.6, "asymmetry": 0.82, "isotope": "17O", "quadrupole_coupling_size_MHz": 10.3, "highest_NQR_line_MHz": 2.79}, "O2": {"Vzz_1e21_V_per_m2": 16.3, "asymmetry": 0.69, "isotope": "17O", "quadrupole_coupling_size_MHz": 10.1, "highest_NQR_line_MHz": 2.81}, "O3": {"Vzz_1e21_V_per_m2": -15.2, "asymmetry": 0.11, "isotope": "17O", "quadrupole_coupling_size_MHz": 9.4, "highest_NQR_line_MHz": 2.81}, "Cl1": {"Vzz_1e21_V_per_m2": 5.84, "asymmetry": 0.94, "Vzz_axis": "at 47° to the line to its nearest atom, an H", "isotope": "35Cl", "quadrupole_coupling_size_MHz": 11.5, "highest_NQR_line_MHz": 6.56}, "Cl2": {"Vzz_1e21_V_per_m2": 5.04, "asymmetry": 0.68, "Vzz_axis": "towards a neighbouring Pb", "isotope": "35Cl", "quadrupole_coupling_size_MHz": 9.96, "highest_NQR_line_MHz": 5.35}}}, "structure": {"cell": {"a": 7.074, "b": 10.049, "c": 11.216, "alpha": 102.84, "beta": 102.18, "gamma": 99.56}, "sites": [["N", "2i", 0.2392, 0.3054, 0.1707], ["H", "2i", 0.036, 0.9217, 0.6254], ["H", "2i", 0.1442, 0.7814, 0.2194], ["H", "2i", 0.1736, 0.5789, 0.0543], ["H", "2i", 0.203, 0.3301, -0.009], ["H", "2i", 0.2575, 0.6203, 0.7247], ["H", "2i", 0.3249, 0.4749, 0.8657], ["H", "2i", 0.302, 0.9764, 0.6584], ["H", "2i", 0.3562, 0.1459, 0.5562], ["H", "2i", 0.3699, 0.2336, 0.7869], ["Pb", "2i", 0.3143, 0.0647, 0.1029], ["C", "2i", 0.1684, 0.7193, 0.2864], ["C", "2i", 0.1732, 0.7682, 0.4102], ["C", "2i", 0.1691, 0.8992, 0.5988], ["C", "2i", 0.188, 0.5181, 0.123], ["C", "2i", 0.1909, 0.5797, 0.2482], ["C", "2i", 0.2088, 0.3816, 0.088], ["C", "2i", 0.1998, 0.6875, 0.4985], ["C", "2i", 0.2208, 0.4981, 0.3371], ["C", "2i", 0.2282, 0.5526, 0.4677], ["C", "2i", 0.2482, 0.362, 0.2922], ["C", "2i", 0.2646, 0.4681, 0.556], ["C", "2i", 0.2762, 0.5165, 0.6854], ["C", "2i", 0.2957, 0.3322, 0.5118], ["C", "2i", 0.2973, 0.2769, 0.3806], ["C", "2i", 0.3137, 0.4323, 0.7661], ["C", "2i", 0.3321, 0.2485, 0.5951], ["C", "2i", 0.3399, 0.2971, 0.7216], ["O", "2i", 0.1518, 0.8954, 0.4688], ["O", "2i", 0.191, 0.7631, 0.6115], ["O", "2i", 0.3422, 0.1629, 0.3445], ["Cl", "2i", 0.0777, 0.0515, 0.8713], ["Cl", "2i", 0.3844, 0.7798, 0.9749]], "relaxed_in": "r²SCAN+rVV10", "starting_structure": "a measured one from the Crystallography Open Database"}, "ground_state": {"method": "r²SCAN+rVV10", "program": "dft", "energy_above_hull_meV_per_atom": 242, "magnetic_order": "none"}, "notes_on_the_results": {"notes": ["By Löwdin's projections, Cl1's p orbital along the axis of Vzz holds 1.75 electrons, and the two across it 1.89 each on average; Cl2's p orbital along the axis of Vzz holds 1.79 electrons, and the two across it 1.90 each on average. These counts move charge from anions to cations, so they compare only between sites with like neighbours, and to about 0.03 electron. In our tests an imbalance of under 0.2 electron followed the gradient poorly.", "Where the asymmetry is near 1, Vzz's sign and axis say little.", "The remaining notes are on the crystal's structure and ground state.", "Its volume ends 5% smaller than in the measured structure from which it began. The calculation leaves out thermal and zero-point expansion.", "Spin–orbit coupling narrows the gap in r²SCAN+rVV10 little, if at all. In our tests on such compounds of Pb, Bi or Po, that gap was typically 20 to 30% narrower than HSE06's, which may itself be too wide."]}, "run_times": {"this_property": ["r²SCAN+rVV10 single point with electric field gradients (66 atoms, 60 k-points): 38 s on 16 vCPUs (AMD EPYC).", "r²SCAN+rVV10 single point (66 atoms, 60 k-points): 62 s on 16 vCPUs (AMD EPYC).", "Together these used 27 vCPU-minutes."]}}